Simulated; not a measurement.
{"formula": "Fr2RbCuF6", "space_group": "Fm-3m", "property": "electric field gradients and quadrupole couplings", "method": {"name": "r²SCAN", "program": "dft", "known_error": "In our tests on 74 crystals, none a known magnet or with a U, 83 quadrupole couplings lay typically 10% from the measured ones, but small ones can be far off, and in four salts with nearly degenerate d orbitals Fe's Mössbauer splittings were mostly 1.6 to 3 times too large."}, "notes": ["The gradients are for atoms at rest. Vzz is the tensor's principal value of largest size. A coupling is the size of eQVzz/h, for the isotope's tabulated quadrupole moment Q (Stone, IAEA, INDC(NDS)-0833, 2021).", "The gradients are those of the magnetic state, whose order, uneven filling of the orbitals or slight distortion can give a site a gradient or an asymmetry that the structure's symmetry forbids. Where it makes a site's atoms differ, the largest is given. An NQR line leaves out the hyperfine field of that order, which would split it.", "The values leave out spin–orbit coupling.", "The remaining notes are on the crystal's structure and ground state.", "Nearly all the compounds of Fr from which the hull is built are copies of like elements' compounds, so a missing competing phase is likelier than usual.", "r²SCAN can choose the wrong magnetic order, or give one to a crystal that really has none."], "caution": "The crystal's structure or ground state is in some doubt; see the notes after the results.", "structure": {"cell": {"a": 9.208}, "sites": [["Fr", "8c", 0.25, 0.25, 0.25], ["Rb", "4a", 0, 0, 0], ["Cu", "4b", 0.5, 0.5, 0.5], ["F", "24e", 0.2933, 0, 0]], "relaxed_in": "r²SCAN", "starting_structure": "a guess, made by putting other elements into another crystal's structure, with its cell estimated from like compounds, by learned potentials and a fit to DFT's volumes"}, "values": {"sites": {"Fr": {"Vzz_1e21_V_per_m2": 0.0}, "Rb": {"Vzz_1e21_V_per_m2": 0.008, "asymmetry": 0.0, "isotope": "87Rb", "quadrupole_coupling_size_MHz": 0.026, "highest_NQR_line_MHz": 0.013}, "Cu": {"Vzz_1e21_V_per_m2": 0.0}, "F": {"Vzz_1e21_V_per_m2": 12.1, "asymmetry": 0.0, "Vzz_axis": "along ⟨100⟩ (towards a neighbouring Cu)"}}}, "ground_state": {"method": "r²SCAN", "program": "dft", "energy_above_hull_meV_per_atom": 0, "magnetic_order": "antiferromagnetic"}, "notes_on_the_results": {"notes": ["Among the atoms of F, Vzz lies along 3 different directions.", "By Löwdin's projections, F's p orbital along the axis of Vzz holds 1.79 electrons, and the two across it 1.97 each on average. These counts move charge from anions to cations, so they compare only between sites with like neighbours, and to about 0.03 electron. In our tests an imbalance of under 0.2 electron followed the gradient poorly.", "The remaining notes are on the crystal's structure and ground state.", "Without a U, the gap in r²SCAN of a compound with moments on an open d shell can be several times too narrow."]}, "run_times": {"this_property": ["r²SCAN single point with electric field gradients (20 atoms, 108 k-points, spin-polarised): 18 s on 16 vCPUs (Intel Xeon).", "r²SCAN single point (20 atoms, 108 k-points, spin-polarised): 23 s on 16 vCPUs (Intel Xeon).", "Together these used 11 vCPU-minutes."]}}